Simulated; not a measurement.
{"film": "amorphous Ga–Zn oxide (Ga:Zn = 1:5)", "defect": "an added H₂ molecule", "series": "H₂ molecules in amorphous Ga–Zn oxide (Ga:Zn = 1:5), from site to site", "method": "Plane-wave PAW DFT in our DFT code, at the one k-point (¼, ¼, ¼) and at the film's own fixed lattice. r²SCAN found the structures, with the middle of a smooth cutoff at 330 eV in the searches and then at 540 eV. HSE06, DD-PBE0 and HISS are single points at those structures, at 510 eV. DD-PBE0 has 1/ε∞ = 0.288 of exact exchange, by the film's calculated ε∞, and HISS is a double range-separated hybrid. An even number of electrons was relaxed without spin, and then tested for a lower magnetic state in r²SCAN, but in the hybrids only at saddles with a narrow gap. \"HSE06, relaxed\" is no single point, but has each structure converged again in HSE06. At each charge DFT relaxed starting structures about the site, and for a full shell that stayed there a learned potential proposed more. The lowest form at the site was taken, which needn't be the lowest in the cell. Where hops were searched, it then settled, step by step, into any lower minimum that it reaches with its electrons kept, either over less than 0.2 eV or, if that minimum is no hop away, by a way no higher than its lowest hop. Values are for the settled form unless they say otherwise. Only intact H₂ was searched, and a split pair may lie lower. Its turning is treated as a harmonic vibration, which is crude in a wide void. A formation energy has the Fermi level at the conduction edge, counts O from ½O₂ and H from ½H₂ at rest, and has Kumagai and Oba's correction for a charge's images. A level (q/q′) is the Fermi level at which those charges tie. Levels are counted from the same method's conduction edge in the perfect cell, with its atoms at rest, so a negative one is in the gap and a positive one in the band. That edge is at Γ, from a 2×2×2 mesh. Electrons that spread over more than a quarter of the atoms are the band's, and give no value. Atoms' shares and charges, lengths and harmonic wavenumbers are r²SCAN's. A free energy adds the ideal gas and three modes for each atom that comes or goes, and no other change in the film's vibrations or edges. To see whether the glass itself had relaxed, each full shell's form was undone, with any missing O put back in the best of up to 25 holes. A form one hop away wasn't, and may include such a gain. It's the end of one of the lowest few hops, and others may end lower. In, Ga and Zn count as bonded to O within 2.65, 2.35 and 2.5 Å, and to H within 2.45, 2.2 and 2.25. A bond to O is broken or made if it passes that by 0.15 Å on both sides. Coordinates are in Å from the O, the vacant site, the H or the middle of two H.", "film's_making": "The film is modelled by 7 cubic, periodic and stoichiometric cells of 150 atoms, with no surface and no hydrogen of their own. A learned potential cooled each from a melt, at 30 K/ps from 1,900 to 700 K, at no pressure. Most compositions were cooled more slowly, but those like this one then tend to crystallise. 1 more of this film's cells was dropped for beginning to crystallise. r²SCAN relaxed the cells to zero pressure, though a cube keeps a shear stress of about 1 GPa, and aged them: it put a vacancy (neutral, and +2) or a proton at each O, or a hydride beside each metal atom, relaxed, undid that and relaxed again, and kept any form that was over 0.04 eV lower with no O–O or metal–metal bond. A wider search can still find lower ones. A sputtered or ALD film isn't made so, and its structure may differ.", "known_errors": "At 34 sites r²SCAN's search was repeated with twice the effort and another seed. Of their 60 forms, 49 kept their energy within 0.05 eV. Seven came out lower, by up to 0.4 eV (about 30% of r²SCAN's gap), and four higher, by up to 0.75. Forms in five compositions were relaxed again in cells eight times as large, in r²SCAN at the lower cutoff and with no new search. Some bare vacancies then gave their electrons to the band, and fell by 0.4 to 1.5 eV (30% of r²SCAN's gap or more), so the small cell can hold forms that a film wouldn't. They were all three neutral ones whose filled level lay within 0.3 eV of the conduction edge, three of 13 from there to 0.7, and seven of nine at +1 within 0.6, but none of 13 deeper forms. With electrons kept at the defect, 39 levels moved by 0.05 eV (root mean square; 4% of that gap), and 81 formation energies by 0.06, but 20 others, in which more than five atoms move over 0.5 Å, by 0.18 (15%). At the same structures, 16 r²SCAN levels differed in VASP by 0.04 eV, and 40 formation energies by 0.07 (root mean squares; 3 and 5% of the gap). From each method's conduction edge, 29 levels lay on average 0.57 eV higher in r²SCAN than in the RPA with G₀W₀'s edge, and 0.40 higher in HSE06 (19 and 14% of G₀W₀'s gap). DD-PBE0's and HISS's differed from the RPA's by 2 and 5% of it (root mean squares), though their gaps are 17% wider.", "lab_check": "We found no measured energy of H₂ in such a film, so that is unchecked. In crystalline ZnO, r²SCAN's harmonic H–H stretch was 1.4% under the one that measured lines imply.", "cell": {"atoms": "Ga12 Zn60 O78", "side_Å": 12.46, "film's_density_g/cm³": 5.27}, "site": "cell 4, site 113, an O that was chosen beside its cell's widest void", "cell's_gap_eV": {"r²SCAN": 1.33, "HSE06": 2.53, "DD-PBE0": 3.6, "HISS": 3.41, "HSE06, relaxed": 2.57}, "charges": [{"charge": "0", "starting_structures": "33, of which 4 went to another place or bonding", "hydrogen_is": "H₂", "hydrogen": [{"nearest_O_Å": 2.609, "other_H_Å": 0.75, "Bader_charge_e": -0.02}, {"nearest_O_Å": 2.501, "other_H_Å": 0.75, "Bader_charge_e": 0.01}], "from_the_chosen_site_Å": 2.86, "film's_change": {"furthest_move": "Zn by 0.49 Å", "bonds_broken": "1 Zn–O"}, "atoms_within_3.5_Å_xyz": "H -0.04 0.37 0.06; H 0.04 -0.37 -0.06; Zn -2.48 0.45 0.02; Zn 2.72 0.04 -0.13; O 2.12 -1.64 -0.63; O -1.77 2.21 -0.58; O 0.58 -2.36 1.89; O 0.27 2.54 1.73; O 2.51 0.31 1.80; Zn 1.28 -1.63 -2.35; O -2.51 -0.10 1.87; O -2.79 -0.72 -1.44; Ga 1.58 -1.00 2.69; Ga -0.41 3.27 0.21; O -0.36 -3.12 -1.12; Zn -1.24 0.25 3.17; O -0.29 -0.98 -3.32", "H's_wavenumbers_cm⁻¹": [4287, 486, 396, 303, 224, 138], "formation_energy_eV": {"r²SCAN": -0.03, "HSE06": 0.08, "DD-PBE0": 0.05, "HISS": -0.02, "HSE06, relaxed": 0.1}, "a_lower_form_one_hop_away": {"hop": "from H₂ to one H on metal and a hydroxyl", "barrier_in_r²SCAN_eV": 0.52, "formation_energy_eV": {"r²SCAN": -0.87, "HSE06": -0.81, "DD-PBE0": -0.81, "HISS": -0.77, "HSE06, relaxed": -0.79}}, "to_add_for_a_free_energy_eV": {"for its H, against 0.05 bar of H₂": {"100 °C": 0.53, "250 °C": 0.71, "400 °C": 0.9}}}], "note_on_the_runs": "A run of rough relaxations has up to four, with the time of all and the steps of the longest.", "run_times": ["rough r²SCAN relaxations of a search, in our DFT code, 11 runs (150 to 152 atoms): 57 to 1,068 s each on 4 vCPUs (AMD EPYC, Intel Xeon).", "relaxations with a learned potential, and not DFT (152 atoms): 6 s on one shared H100.", "r²SCAN relaxation and single point, in our DFT code, 2 runs (150 to 152 atoms): 190 to 369 s each on 8 vCPUs (Intel Xeon).", "single points in HSE06, DD-PBE0, HISS, with the search for lower states, in our DFT code (152 atoms): 37 s on one H100.", "HSE06 relaxation and single point, in our DFT code (152 atoms): 41 s on one H100.", "r²SCAN force constants by finite differences, in our DFT code (152 atoms): 296 s on 8 vCPUs (AMD EPYC).", "the molecule H₂ in each method, in our DFT code (2 atoms): 46 s on one H200.", "rough r²SCAN relaxations of a search, in our DFT code (150 atoms): 7 s on one H200.", "r²SCAN relaxation and single point, in our DFT code (150 atoms): 11 s on one H200.", "single points in HSE06, DD-PBE0, HISS, with the search for lower states, in our DFT code (150 atoms): 37 s on one H200.", "HSE06 relaxation and single point, in our DFT code (150 atoms): 18 s on one H200.", "single points in r²SCAN, HSE06, DD-PBE0, HISS, with the search for lower states, in our DFT code (150 atoms): 104 s on one H200.", "single points in HSE06, with the search for lower states, in our DFT code (150 atoms): 29 s on one H200."]}